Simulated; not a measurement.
{"formula": "Ni5InSe8", "space_group": "F-43m", "property": "relaxed structure and formation energy", "method": {"name": "r²SCAN", "program": "dft", "known_error": "On magnetic metals in our tests, it missed measured formation enthalpies by 0.08 eV per atom and volumes by 2% on average. Its competing phases and elements may have used any of our builds. Put on one zero, their energies agreed within 0.13 meV per atom in nine of ten, but about one magnetic run in fifty ended in another state."}, "notes": ["A learned potential took the relaxation's first steps, and DFT finished it. No distortion of lower symmetry was looked for, except any that an order of spins or orbitals brings, so the crystal may be unstable against one.", "The hull is built from a list of measured and predicted phases of these elements, in the same method. Most of those were relaxed by a learned potential and then loosely by DFT, which in a few left the potential's cell as it was.", "In our tests the cohesive energies of 22 transition metals missed by 0.4 eV per atom on average, and a compound carries its elements' errors in proportion.", "The states at the Fermi level are averaged over about 0.1 eV.", "A label such as Ni1 counts that element's sites, in the structure's order.", "Our list of phases has no other structure of this formula, so none was compared.", "Without a U, r²SCAN can turn an insulating sulfide or selenide with moments into a metal, as r²SCAN did GaV₄S₈ in our tests, though most such metals had no gap in HSE06 either.", "r²SCAN can give a metal moments that are too large, or that the real one lacks, and can choose the wrong order."], "structure": {"cell": {"a": 10.333}, "sites": [["Ni", "4a", 0, 0, 0], ["Ni", "16e", 0.6276, 0.6276, 0.6276], ["In", "4c", 0.25, 0.25, 0.25], ["Se", "16e", 0.3916, 0.3916, 0.3916], ["Se", "16e", 0.8664, 0.8664, 0.8664]], "relaxed_in": "r²SCAN", "before_relaxation": {"source": "a calculated one from the Alexandria database", "space_group": "F-43m", "cell": {"a": 10.338}, "sites": [["Ni", "4a", 0, 0, 0], ["Ni", "16e", 0.6284, 0.6284, 0.6284], ["In", "4c", 0.25, 0.25, 0.25], ["Se", "16e", 0.3938, 0.3938, 0.3938], ["Se", "16e", 0.8651, 0.8651, 0.8651]]}}, "values": {"formation_energy_eV_per_atom": -0.366, "energy_above_hull_meV_per_atom": 58, "cohesive_energy_eV_per_atom": 3.64, "band_gap_eV": 0.0, "states_at_fermi_level_per_eV_per_atom": 0.37, "unenhanced_sommerfeld_coefficient_mJ_per_K2_per_mol_of_atoms": 0.87, "density_g_per_cm3": 6.26, "volume_Å3_per_atom": 19.7, "magnetic_order": "ferrimagnetic", "kind_of_order_is_decided_in_this_method": true, "net_moment_μB_per_formula_unit": 3.0, "dimensions_of_bonding": 3, "is_polar": false, "nearest_neighbours_Å": {"Ni–Se": 2.39, "In–Se": 2.53}, "neighbours": {"Ni1": "4 Se at 2.39 Å [NiSe₄ tetrahedron]", "Ni2": "6 Se (3 at 2.46 and 3 at 2.47 Å) [NiSe₆ octahedron, angles 80 to 96°]", "In": "4 Se at 2.53 Å [InSe₄ tetrahedron]", "Se1": "3 Ni at 2.46 Å and 1 In at 2.53 Å", "Se2": "4 Ni (1 at 2.39 and 3 at 2.47 Å)"}, "shortest_distances_of_other_pairs_Å": {"Ni–Ni": 3.58}, "lowest_mixture_of_other_formulas": [{"formula": "Ni3Se4", "space_group": "Fd-3m", "share_of_atoms": 0.75, "formation_energy_eV_per_atom": -0.368, "structure_is_from": "the Materials Project"}, {"formula": "In2Se3", "space_group": "P6_1", "share_of_atoms": 0.179, "formation_energy_eV_per_atom": -0.692, "structure_is_from": "the Materials Project"}, {"formula": "NiSe", "space_group": "P6_3/mmc", "share_of_atoms": 0.071, "formation_energy_eV_per_atom": -0.348, "structure_is_from": "the Materials Project"}], "energy_above_that_mixture_meV_per_atom": 58}, "notes_on_the_results": {"notes": ["Through its 4 Se, Ni1 shares corners with 12 Ni (Ni–Se–Ni 123°). Through its 6 Se, Ni2 shares edges with 6 Ni, and corners with 3 Ni (Ni–Se–Ni 123°) and 3 In. Through its 4 Se, In shares corners with 12 Ni.", "The formation energy is relative to ferromagnetic fcc Ni, tetragonal In and trigonal Se."]}, "run_times": {"relaxation_and_ground_state": ["The learned potential PET-OMat, first guess at the structure, which DFT may not use (14 atoms): 9 s on 4 vCPUs (AMD EPYC).", "r²SCAN single point (14 atoms, 4×4×4 k-mesh, spin-polarised): 76 s on 4 vCPUs (Intel Xeon).", "r²SCAN relaxation (14 atoms, 5×5×5 k-mesh, spin-polarised, 5 steps): 19 s on 16 vCPUs (Intel Xeon).", "r²SCAN single point, 7 runs (14 atoms): from 15 s (5×5×5 k-mesh, light settings) to 82 s (7×7×7 k-mesh, spin-polarised) on 4 vCPUs (Intel Xeon), summing to 5.1 min.", "r²SCAN single point, 6 runs (spin-polarised, light settings): from 21 s to 34 s (both of those: 28 atoms, 64 k-points) on 16 vCPUs (Intel Xeon), summing to 2.8 min.", "r²SCAN single point with band energies, 2 runs (14 atoms, 7×7×7 k-mesh, spin-polarised): 18 s (bands at 47 k-points) and 24 s (bands at 17 k-points) on 16 vCPUs.", "Together these used 87 vCPU-minutes."]}}